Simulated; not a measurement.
{"material": "amorphous Ge₃₆S₅₀Te₁₄", "nominal_atomic_percent": {"Ge": 36.0, "S": 50.0, "Te": 14.0}, "how_its_cells_were_made": "A learned potential (a NEP) cooled 6 melts of about 100 atoms (starting temperature 1200 K) at 0.7 K/ps, under 0.3 GPa, and another, PET-MAD, annealed them. VASP, in r²SCAN+rVV10 without spin, then relaxed each glass's atoms and volume at 0 K. The melts were cooled under a load, which was chosen to bring six trial glasses near their measured densities. So fast a quench leaves more disorder than a real glass has, and the composition may really crystallise or unmix.", "cell": "Number 2 of 6. One cell's values scatter about the glass's.", "atoms_in_the_cell": {"Ge": 36, "S": 50, "Te": 14}, "structure": {"method": "A learned potential's quench, last relaxed in r²SCAN+rVV10 by our DFT code.", "cubic_cell_side_angstrom": 14.107, "positions_angstrom": {"Ge": [[9.08, 6.71, 9.19], [1.16, 10.1, 13.66], [7.41, 10.87, 7.07], [5.75, 2.13, 1.09], [1.68, 13.55, 5.89], [12.8, 11.95, 12.35], [6.65, 5.78, 2.75], [13.87, 4.77, 3.5], [5.42, 4.15, 5.39], [2.3, 6.15, 9.2], [7.29, 9.53, 10.3], [12.67, 7.7, 9.95], [9.78, 11.64, 0.44], [3.68, 10.51, 10.72], [13.07, 3.06, 0.51], [3.18, 2.83, 10.05], [10.81, 0.52, 5.82], [13.38, 13.34, 0.32], [13.57, 11.29, 6.71], [5.93, 3.16, 12.23], [7.31, 13.67, 1.87], [7.66, 10.58, 3.31], [8.08, 6.16, 5.92], [0.42, 4.22, 11.54], [10.47, 3.7, 3.35], [8.62, 3.96, 10.16], [1.68, 11.64, 3.04], [13.33, 2.25, 5.89], [4.14, 11.91, 6.07], [9.97, 1.14, 0.05], [4.15, 7.11, 12.42], [0.82, 0.83, 11.19], [3.24, 5.33, 2.96], [8.07, 2.59, 7.0], [0.05, 8.16, 7.38], [5.11, 5.1, 13.69]], "S": [[8.2, 3.46, 12.28], [5.89, 6.13, 6.33], [11.9, 5.57, 3.02], [8.61, 2.0, 9.07], [5.45, 1.22, 13.09], [8.3, 12.7, 3.6], [7.09, 5.68, 0.6], [13.83, 9.31, 5.52], [6.15, 12.65, 6.66], [1.28, 6.4, 3.17], [2.14, 7.3, 7.29], [9.29, 4.35, 6.43], [4.76, 6.95, 3.02], [1.28, 1.56, 6.32], [5.84, 2.5, 6.81], [0.69, 6.36, 10.77], [14.04, 9.43, 9.18], [8.42, 6.74, 3.73], [8.06, 9.65, 5.29], [12.64, 6.66, 7.86], [6.27, 9.32, 8.32], [6.7, 3.74, 3.64], [10.87, 3.19, 1.01], [8.27, 1.57, 1.69], [11.9, 1.58, 7.48], [2.35, 12.11, 7.5], [0.29, 2.92, 2.34], [2.49, 3.54, 12.07], [3.57, 13.63, 4.75], [13.43, 9.81, 12.38], [0.05, 12.62, 4.69], [13.86, 4.39, 5.72], [9.26, 7.6, 7.14], [7.21, 5.53, 9.44], [7.71, 12.47, 0.04], [10.54, 11.71, 12.45], [13.01, 1.27, 13.32], [13.61, 2.74, 10.27], [9.26, 8.47, 10.55], [3.42, 4.31, 0.96], [13.52, 4.9, 13.44], [10.51, 5.13, 9.93], [8.63, 0.92, 5.63], [12.03, 1.57, 4.13], [2.46, 4.11, 8.37], [5.22, 0.06, 2.09], [4.15, 6.93, 10.17], [3.31, 3.98, 4.75], [5.39, 3.12, 10.08], [2.6, 0.8, 9.5]], "Te": [[2.22, 7.74, 14.03], [9.48, 11.96, 8.24], [13.08, 13.18, 10.13], [11.21, 13.35, 1.84], [7.65, 12.07, 10.71], [5.69, 9.27, 12.39], [10.94, 12.01, 5.7], [13.86, 10.26, 1.73], [9.45, 9.42, 1.74], [5.1, 10.54, 2.7], [4.2, 9.53, 5.05], [1.47, 13.86, 1.51], [5.03, 12.89, 10.31], [2.77, 11.96, 12.8]]}}, "density": {"method": "The volume that VASP's r²SCAN+rVV10 gave after the learned potential's quench.", "known_error": "It was about 4% under the measured density in 32 chalcogenide glasses and films.", "g_per_cm3": 3.55}, "thermal_conductivity": {"method": "Calculated by the harmonic theory of Allen and Feldman, in r²SCAN+rVV10 without spin, by our plane-wave PAW DFT code. That relaxed the cell's atoms again at its volume, to 0.003 eV/Å, and found its force constants by perturbation theory, at 300 eV and Γ. They were interpolated to 4×4×4 wavevectors, with the long-ranged forces of the Born charges. A mode's diffusivity sums its couplings to the others by the heat flux, and we gave that sum's delta function a Gaussian's standard deviation of 0.53 meV, which is four spacings of the lower half of the modes. The modes have Bose–Einstein statistics, and the structure is frozen at every temperature. Anharmonicity, the long free paths of sound waves, any electrons' heat and a film's interfaces are left out.", "known_error": "It usually reads low, and it failed its check on changes. For about 35 chalcogenide glasses and films at room temperature, it gave a median of about 0.75 of the measured value, and 0.6 to 1.15 for eight in ten. Most bulk selenides read about 0.7, as did Ge₂Sb₂Te₅, the best-measured film, while one laboratory's films and two Te-rich glasses mostly read high. It followed the changes among bulk Ge–Ga–Se glasses, but among like tellurides it did worse than assuming none. Other temperatures are unchecked, and many such glasses soften or crystallise below 600 K.", "at_300_k_w_per_m_k": 0.178, "along_x_y_and_z_at_300_k_w_per_m_k": [0.184, 0.155, 0.193], "by_temperature_w_per_m_k": {"100 K": 0.147, "150 K": 0.162, "200 K": 0.17, "250 K": 0.175, "300 K": 0.178, "400 K": 0.181, "500 K": 0.182, "600 K": 0.183}}, "dielectric_response": {"method": "Perturbation theory in r²SCAN+rVV10 by our DFT code, on one shifted k-point, with the ions' part from the harmonic modes at Γ. One soft mode can dominate that part in a cell.", "known_error": "These weren't checked against measurements, and defect levels in a quenched cell's gap can inflate them. In 99 chalcogenide cells the electronic constant was a median 6% above that of a method in VASP, and the static one 9%.", "electronic_dielectric_constant": 6.76, "static_dielectric_constant": 11.0, "mean_born_charges_e": {"Ge": 2.39, "S": -1.53, "Te": -0.67}}, "run_times": ["r²SCAN+rVV10 relaxation, perturbation theory with a field and Allen–Feldman sums in our DFT code (100 atoms): 776 s on 16 vCPUs (AMD EPYC)."]}